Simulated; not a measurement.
{"formula": "MgGa2Te4", "space_group": "I422", "property": "relaxed structure and formation energy", "method": {"name": "r²SCAN+rVV10", "program": "dft"}, "notes": ["A learned potential took the relaxation's first steps, and DFT finished it. No distortion of lower symmetry was looked for, except any that an order of spins or orbitals brings, so the crystal may be unstable against one.", "The hull is built from a list of measured and predicted phases of these elements, in the same method. Most of those were relaxed by a learned potential and then loosely by DFT, which in a few left the potential's cell as it was.", "The formation energy is relative to hcp Mg, α-Ga and trigonal Te."], "caution": "Some of these results are doubtful; see the notes after them.", "structure": {"cell": {"a": 7.878, "c": 6.623}, "sites": [["Mg", "2a", 0, 0, 0], ["Ga", "4c", 0, 0.5, 0], ["Te", "8j", 0.1835, 0.6835, 0.25]], "relaxed_in": "r²SCAN+rVV10", "before_relaxation": {"source": "a guess, made by putting other elements into another crystal's structure, and relaxing or resizing it with learned potentials", "space_group": "I422", "cell": {"a": 7.859, "c": 6.675}, "sites": [["Mg", "2a", 0, 0, 0], ["Ga", "4c", 0, 0.5, 0], ["Te", "8j", 0.1838, 0.6838, 0.25]]}}, "values": {"formation_energy_eV_per_atom": -0.4, "energy_above_hull_meV_per_atom": 172, "cohesive_energy_eV_per_atom": 2.96, "band_gap_eV": 0.1, "gap_is_direct": false, "least_direct_gap_eV": 0.21, "density_g_per_cm3": 5.45, "volume_Å3_per_atom": 29.36, "magnetic_order": "none", "formation_energy_with_spin_orbit_eV_per_atom": -0.394, "band_gap_with_spin_orbit_eV": 0.0, "states_at_fermi_level_with_spin_orbit_per_eV_per_atom": 0.017, "dimensions_of_bonding": 3, "is_polar": false, "nearest_neighbours_Å": {"Ga–Te": 2.63, "Mg–Te": 3.32}, "neighbours": {"Mg": "8 Te at 3.32 Å", "Ga": "4 Te at 2.63 Å [GaTe₄ tetrahedron, angles 102 to 113°]", "Te": "2 Ga at 2.63 Å (78° apart) and 2 Mg at 3.32 Å"}, "shortest_distances_of_other_pairs_Å": {"Ga–Ga": 3.31, "Mg–Ga": 3.94}, "lowest_mixture_of_other_formulas": [{"formula": "Ga2Te3", "space_group": "Cc", "share_of_atoms": 0.714, "formation_energy_eV_per_atom": -0.382, "structure_is_from": "the Materials Project"}, {"formula": "MgTe", "space_group": "P6_3mc", "share_of_atoms": 0.286, "formation_energy_eV_per_atom": -1.029, "structure_is_from": "the Materials Project"}], "energy_above_that_mixture_meV_per_atom": 167}, "notes_on_the_results": {"notes": ["The values with spin–orbit coupling rest on a further run, with no atom moved. All the others leave it out. The states at the Fermi level that it has with the coupling are averaged over about 0.1 eV, and the mesh of k-points doesn't resolve so few.", "With a gap as narrow as this crystal's, r²SCAN+rVV10 can put the wrong valley lowest, as it does in Ge.", "Through its 8 Te, Mg shares edges with 4 Ga, and corners with 8 Mg and 8 Ga. Through its 4 Te, Ga shares edges with 2 Mg and 2 Ga, and corners with 4 Mg.", "The crystal lies 172 meV per atom above another structure of this formula, one built by analogy with a form of ZnGa₂Te₄, in space group I-4. That structure has a formation energy of −0.572 eV per atom and 31.9 Å³ per atom, and is listed with 7 atoms in its primitive cell. On its own mesh of k-points, that structure's gap is 1.7 eV in r²SCAN+rVV10.", "The relaxed crystal is itself among the listed phases, one built by analogy with a form of BaGa₂Te₄.", "No moments survive from a start with parallel spins.", "The band gap is indirect, from a point near k = (0.22, 0.22, 0) to the zone-boundary point k = (1, 0, 0). The least direct gap lies at Γ. Here k is in the reciprocal axes of the conventional cell.", "With spin–orbit coupling it has no gap, as the valence and conduction bands touch.", "In r²SCAN+rVV10, a gap as narrow as this crystal's is often half the real one, or less."], "on_the_method": {"known_error": "On compounds with a large volume per atom in our tests, it missed measured formation enthalpies by 0.06 eV per atom and volumes by 1.7% on average. Its competing phases and elements may have used any of our builds. Put on one zero, their energies agreed within 0.13 meV per atom in nine of ten, but about one magnetic run in fifty ended in another state."}}, "run_times": {"relaxation_and_ground_state": ["The learned potential PET-MAD, first guess at the structure, which DFT may not use (7 atoms): 11 s on 4 vCPUs (Intel Xeon).", "r²SCAN+rVV10 single point, 4 runs (7 atoms): from 8 s (4×4×4 k-mesh, light settings) to 14 s (4×4×4 k-mesh, spin-polarised, light settings) on 4 vCPUs, summing to 42 s.", "r²SCAN+rVV10 relaxation (7 atoms, 5×5×5 k-mesh, 5 steps): 27 s on 4 vCPUs (Intel Xeon).", "r²SCAN+rVV10 relaxation (7 atoms, 192 k-points, 4 steps): 14 s on 16 vCPUs (Intel Xeon).", "r²SCAN+rVV10 single point with band energies, 3 runs (7 atoms, 5×5×5 k-mesh): from 15 s (bands at 9 k-points) to 30 s (bands at 67 k-points) on 4 vCPUs (Intel Xeon), summing to 63 s.", "r²SCAN+rVV10+SOC single point with band energies (7 atoms, 4×4×4 k-mesh, bands at 8 k-points): 11 s on 16 vCPUs (Intel Xeon).", "r²SCAN+rVV10+SOC single point with density of states (7 atoms, 5×5×5 k-mesh, 10×10×10 k-mesh for the density of states): 80 s on 16 vCPUs (Intel Xeon).", "Together these used 38 vCPU-minutes."]}}